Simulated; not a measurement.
{"formula": "Y3Ga5TiO14", "space_group": "P321", "property": "spin–orbit splittings at the band edges", "method": {"name": "r²SCAN with spin–orbit coupling", "program": "dft", "known_error": "In our tests on 11 semiconductors with no atom heavier than tellurium, r²SCAN's split-off energies were typically 5% under the measured ones (in Carrier and Wei, arXiv:cond-mat/0403409), while its gaps are usually too narrow, and its spin splittings have had only one test against measurement (Sakano et al., arXiv:1205.3005)."}, "notes": ["The bands, and so the gap, were made self-consistent with spin–orbit coupling, with no atom moved.", "Coordinates of k are in the reciprocal axes of the conventional cell.", "The remaining notes are on the crystal's structure and ground state.", "In a wide-gap oxide of Ti, V, Nb, Ta, Mo or W, the gap in r²SCAN is typically 0 to 15% below the measured edge of absorption, by our tests."], "structure": {"cell": {"a": 7.952, "c": 5.037}, "sites": [["Y", "3e", 0.422, 0, 0], ["Ga", "2d", "1/3", "2/3", 0.4629], ["Ga", "3f", 0.76, 0, 0.5], ["Ti", "1a", 0, 0, 0], ["O", "2d", "1/3", "2/3", 0.8203], ["O", "6g", 0.0664, 0.2206, 0.76], ["O", "6g", 0.1334, 0.674, 0.2875]], "relaxed_in": "r²SCAN", "starting_structure": "a guess, made by putting other elements into a known structure and scaling its cell"}, "values": {"r²SCAN_gap_without_the_coupling_eV": 3.68, "r²SCAN_gap_with_the_coupling_eV": 3.68, "valence_top_at": "near k = (0.08, 0.04, 0)", "conduction_bottom_at": "Γ", "valence_spin_splitting_meV": 2, "valence_spin_splitting_coefficient_α_eV_Å": "under 0.05", "conduction_spin_splitting_meV": 0, "conduction_spin_splitting_coefficient_α_eV_Å": "under 0.05"}, "ground_state": {"method": "r²SCAN", "program": "dft", "energy_above_hull_meV_per_atom": 54, "magnetic_order": "none"}, "notes_on_the_results": {"notes": ["Without the coupling, neither edge is a threefold level that lies clear of the other bands, so no split-off energy is given.", "Spins at the valence edge: the band's two branches lie 1.6 meV apart. The edge lies 0.101 Å⁻¹ from Γ, where time reversal makes them meet, and 1.3 meV higher than the band there. Near Γ they have no splitting that is linear in k, or one with a coefficient under 0.05 eV Å. The fit gives about 0.009, which is too small to be resolved here.", "Spins at the conduction edge: the band's two branches lie within 1 meV of each other. Near Γ they have no splitting that is linear in k, or one with a coefficient under 0.05 eV Å. The fit gives about 0.005, which is too small to be resolved here."]}, "run_times": {"this_property": ["r²SCAN+SOC single point with band energies (23 atoms, 36 k-points, with a search for the band edges over many further k-points): 50 s on 16 vCPUs (AMD EPYC)."]}}